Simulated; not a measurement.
{"formula": "Zr2RhGa8", "space_group": "P4/mmm", "property": "electric field gradients and quadrupole couplings", "method": {"name": "r²SCAN", "program": "dft", "known_error": "In our tests on 74 crystals, 83 quadrupole couplings of various elements lay typically 10% from the measured ones, and within 25% four times in five, though small ones can be far off."}, "notes": ["The gradients are for atoms at rest. Vzz is the tensor's principal value of largest size. A coupling is the size of eQVzz/h, for the isotope's tabulated quadrupole moment Q (Stone, IAEA, INDC(NDS)-0833, 2021). A site's number counts its element's sites in the structure's order."], "caution": "Some of these results are doubtful; see the notes after them.", "structure": {"cell": {"a": 4.164, "c": 10.735}, "sites": [["Zr", "2g", 0, 0, 0.3144], ["Rh", "1a", 0, 0, 0], ["Ga", "2e", 0, 0.5, 0.5], ["Ga", "2h", 0.5, 0.5, 0.3103], ["Ga", "4i", 0, 0.5, 0.1275]], "relaxed_in": "r²SCAN", "starting_structure": "a calculated one from the Alexandria database"}, "values": {"sites": {"Zr": {"Vzz_1e21_V_per_m2": -2.12, "asymmetry": 0.0, "isotope": "91Zr", "quadrupole_coupling_size_MHz": 9.01, "highest_NQR_line_MHz": 2.7}, "Rh": {"Vzz_1e21_V_per_m2": 2.25, "asymmetry": 0.0}, "Ga1": {"Vzz_1e21_V_per_m2": 8.68, "asymmetry": 0.05, "Vzz_axis": "at right angles to c", "isotope": "69Ga", "quadrupole_coupling_size_MHz": 35.9, "highest_NQR_line_MHz": 17.9}, "Ga2": {"Vzz_1e21_V_per_m2": 5.68, "asymmetry": 0.0, "Vzz_axis": "along c", "isotope": "69Ga", "quadrupole_coupling_size_MHz": 23.5, "highest_NQR_line_MHz": 11.7}, "Ga3": {"Vzz_1e21_V_per_m2": 12.0, "asymmetry": 0.55, "Vzz_axis": "at right angles to c", "isotope": "69Ga", "quadrupole_coupling_size_MHz": 49.5, "highest_NQR_line_MHz": 26.0}}}, "ground_state": {"method": "r²SCAN", "program": "dft", "energy_above_hull_meV_per_atom": 14, "magnetic_order": "none"}, "notes_on_the_results": {"notes": ["By Löwdin's projections, Ga1's p orbital along the axis of Vzz holds 0.57 electrons, and the two across it 0.75 each on average; Ga2's p orbital along the axis of Vzz holds 0.63 electrons, and the two across it 0.75 each on average; Ga3's p orbital along the axis of Vzz holds 0.54 electrons, and the two across it 0.76 each on average. These counts move charge from anions to cations, so they compare only between sites with like neighbours, and to about 0.03 electron. In our tests such counts followed large changes of a gradient, but not always those of about 10%.", "At Zr and Rh, a coarser mesh of k-points may change the gradient by up to a quarter, or by 0.04 × 10²¹ V/m² where it is small."]}, "run_times": {"this_property": ["r²SCAN single point with electric field gradients (11 atoms, 968 k-points): 10 s on 16 vCPUs (AMD EPYC).", "r²SCAN single point with electric field gradients (11 atoms, 486 k-points): 20 s on 4 vCPUs (AMD EPYC).", "r²SCAN single point (11 atoms, 486 k-points): 29 s on 4 vCPUs (AMD EPYC).", "Together these used 5.9 vCPU-minutes."]}}